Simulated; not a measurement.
{"material": "amorphous SiO₂/largely crystalline HfO₂ with an oxide layer of 75% Tb and 25% Ti", "family": "dipole layers between amorphous silica and largely crystalline hafnia", "design": {"dopant": "Ti", "codopant": "Tb", "share": 75}, "added_cations_1e14_per_cm2": {"Tb": 5.44, "Ti": 1.81}, "method": "Learned potentials made this structure. NEP89 quenched the two films, and PET-MAD relaxed them, and then, with every mass set to 25 u, melted the middle of the stack at 5000 K, held it at 3200 K for 4.5 ps, cooled it to 1400 K in 9 ps and then to 100 K, and relaxed it. r²SCAN in our DFT code at 500 eV (PAW, Γ point, dipole correction) then relaxed it for up to 12 steps, towards 0.12 eV/Å. Atoms tagged 0 stayed where the potentials put them, and those tagged 2 moved as one body. The undoped stacks' and crystalline oxides' values were calculated beforehand in our DFT code, with the same PAW files. A threshold shift is the vacuum step of a blank, which is the same stack with a layer of HfO₂, less this stack's. The learned potential is poor for open 4f shells, so it melted Y in place of Tb, and only the DFT relaxation tells the two apart. There Tb is trivalent, with its 4f electrons held in the core, so their levels are left out of the gap.", "check_against_measurements": "This method missed its check: for six elements, differences between mean shifts were 0.32 V off, where 0.25 was allowed and predicting no change gives 0.44. That supports a large change's direction, and not its size. The other quantities are unchecked. No measured shift was compared for Tb. Measured with Ti alone, in other stacks: about +0.25 V for 1 nm of its oxide (Maeng et al., Applied Physics Letters 96, 082905, 2010).", "limits": "There is no silicon channel, gate metal or fixed charge, and the layer was put at the interface by hand. The potentials have no explicit long-range electrostatics. PET-MAD's energies favour large dipoles more than r²SCAN's do, so it probably exaggerates differences between layers. The slab's free faces can set its gap. The melt's height is fixed by an assumed volume for each oxide, which the added thickness mostly repeats.", "note": "This is one small glass. Its step scatters from glass to glass by 0.6 to 1.2 V, depending on the layer, so only the mean of many is a prediction. A state's shares are as our DFT code divides it among the atoms, and another division would give other shares.", "caution": "Some of these results are doubtful; see the notes after them.", "zero_of_the_shifts": "The blank only adds HfO₂ to HfO₂, which should shift nothing, yet its vacuum step lies 0.26 ± 0.05 V from that of the stack with no layer, for an unknown cause. So the zero of these shifts is unsure by about that much, and those from the blank were mostly more negative than the measured ones. This layer's mean shift is negative from the blank and positive from the stack with no layer, so the calculation doesn't show which way it moves a threshold.", "threshold_shift_of_all_cells_V": {"mean": -0.257, "standard_error": 0.068, "cells": 128, "mean_from_the_stack_with_no_layer": 0.008}, "r2SCAN": {"vacuum_step_hafnia_less_silica_eV": -0.477, "slab_gap_eV": 3.379, "highest_filled_state_shares": {"O": 0.95, "Si": 0.0, "Hf": 0.05, "Tb": 0.0, "Ti": 0.0}, "lowest_empty_state_shares": {"O": 0.19, "Si": 0.02, "Hf": 0.0, "Tb": 0.0, "Ti": 0.78}, "threshold_shift_V": -1.141, "largest_force_left_eV_per_angstrom": 0.11, "dopants": {"Tb": {"effective_coordination_number": 5.39, "oxygen_bond_angstrom": 2.278, "share_of_its_oxygens_on_Si": 0.6, "share_of_its_oxygens_on_Hf": 0.36}, "Ti": {"effective_coordination_number": 4.05, "oxygen_bond_angstrom": 1.855, "share_of_its_oxygens_on_Si": 0.5, "share_of_its_oxygens_on_Hf": 0.38}}, "Si_O_Si_bridges": 38, "oxygens_on_one_Si": 20, "O_O_bonds": 0}, "structure_from_the_learned_potentials": {"cell_angstrom": [10.5, 10.5, 29.0], "elements": "O O O O Si O Si O O O O O Si O O Si Si Si O Si Si O O O Si O Si O O Si O O O Si O O O O O Si Si O O Si O O O O O Si Si O O O O O O Si Si O Si O O O Si Si O O Si O O Si O O Hf Hf O O O O O O O O O Hf Hf O Hf O Hf Hf Hf Hf O O Hf O Hf O O O O O O O O Hf Hf O Hf Hf Hf O O O Hf O O O O O O Hf O Hf O O O O O O Hf Hf O O O Hf O O O O Hf Hf O O Tb O Tb O O O Ti Tb O Tb Tb O O Tb O O Ti O O", "tags": "101100001101111010111001000011101101111100010001011101000000111001010010112112121122211212111222212212111212222211222221211211111212212111122212111111111111111111111", "positions_angstrom": [[3.052, 10.211, 14.024], [8.443, 6.073, 7.749], [5.137, 5.939, 10.179], [5.192, 0.132, 11.774], [9.724, 2.888, 8.23], [2.887, 0.908, 7.935], [4.263, 3.494, 6.902], [10.034, 6.24, 5.739], [0.723, 8.77, 10.154], [9.666, 2.635, 11.796], [4.219, 4.968, 6.236], [9.688, 6.454, 10.186], [3.647, 1.778, 9.148], [4.257, 8.348, 10.328], [2.895, 1.695, 16.069], [7.697, 0.242, 5.76], [9.641, 2.8, 13.51], [8.454, 5.959, 6.116], [7.212, 1.686, 10.961], [3.125, 2.893, 11.991], [5.192, 4.515, 13.218], [3.634, 6.554, 8.097], [2.22, 6.694, 5.933], [2.153, 4.174, 11.912], [1.938, 1.7, 6.848], [7.77, 4.581, 5.525], [6.352, 8.117, 6.019], [4.83, 7.526, 5.875], [7.571, 5.01, 10.014], [6.087, 0.608, 10.516], [3.949, 5.523, 13.619], [3.028, 2.708, 6.146], [8.92, 8.814, 8.963], [8.859, 5.553, 9.183], [8.655, 2.882, 7.043], [9.294, 1.877, 9.391], [4.676, 3.328, 12.214], [2.348, 8.665, 12.194], [2.739, 2.259, 13.463], [8.838, 1.486, 10.909], [7.491, 9.409, 8.403], [9.236, 10.458, 5.316], [0.541, 7.594, 7.834], [1.552, 7.697, 11.159], [6.641, 9.567, 5.287], [3.904, 3.24, 8.495], [10.012, 4.357, 8.865], [6.805, 9.852, 9.777], [6.643, 8.289, 7.602], [3.926, 6.886, 9.681], [6.581, 5.968, 10.968], [2.422, 6.608, 10.334], [7.672, 0.173, 7.394], [0.536, 6.905, 12.138], [0.144, 10.117, 7.601], [0.609, 8.67, 5.432], [5.844, 3.1, 6.731], [0.024, 8.908, 8.682], [0.727, 7.261, 6.233], [7.322, 1.73, 5.208], [8.026, 7.392, 16.592], [2.939, 1.982, 10.624], [6.718, 7.672, 15.72], [1.306, 0.767, 5.676], [0.179, 10.134, 5.971], [3.373, 1.218, 14.583], [0.671, 2.4, 7.649], [8.621, 5.902, 16.476], [3.73, 6.478, 6.5], [7.495, 7.1, 5.474], [5.093, 1.148, 9.368], [7.357, 3.101, 6.114], [7.882, 7.466, 18.306], [2.125, 5.034, 19.602], [7.405, 7.049, 23.364], [0.897, 3.352, 19.69], [2.788, 7.321, 18.634], [8.552, 1.799, 23.792], [5.11, 8.303, 13.35], [8.879, 3.551, 21.979], [7.347, 1.89, 19.824], [10.338, 8.565, 20.137], [3.302, 5.296, 23.79], [0.905, 3.546, 21.786], [0.866, 8.799, 23.745], [9.419, 0.102, 15.466], [8.887, 1.741, 18.448], [8.554, 8.797, 23.792], [6.203, 3.531, 19.595], [6.153, 3.551, 21.78], [2.136, 7.725, 16.654], [3.756, 1.802, 17.885], [1.07, 6.9, 19.702], [7.405, 3.549, 23.366], [3.308, 8.803, 23.788], [6.112, 8.801, 23.733], [4.744, 8.801, 22.259], [9.011, 8.664, 16.374], [9.996, 8.8, 22.27], [3.307, 1.8, 23.788], [7.529, 0.021, 14.842], [3.624, 3.549, 21.971], [5.379, 6.369, 17.832], [5.695, 4.195, 14.733], [8.537, 1.655, 16.474], [3.628, 7.05, 21.979], [3.955, 8.209, 16.063], [4.744, 1.801, 22.259], [7.408, 0.048, 23.365], [0.863, 1.801, 23.747], [9.996, 1.8, 22.271], [2.158, 3.548, 23.369], [6.122, 0.176, 19.607], [10.075, 1.9, 20.15], [8.877, 7.052, 21.974], [6.108, 5.3, 23.736], [2.158, 7.049, 23.37], [6.154, 7.048, 21.778], [0.907, 7.052, 21.785], [4.894, 5.345, 20.123], [3.628, 0.052, 21.972], [7.274, 7.377, 11.248], [5.181, 0.387, 17.798], [2.162, 0.049, 23.371], [0.322, 7.355, 17.88], [6.23, 6.94, 19.578], [10.267, 1.533, 14.278], [2.21, 2.123, 18.983], [4.857, 1.829, 20.044], [0.86, 5.304, 23.737], [10.184, 0.234, 17.63], [8.55, 5.302, 23.789], [4.741, 5.299, 22.261], [3.665, 5.411, 18.39], [6.112, 1.802, 23.732], [5.431, 8.77, 20.02], [10.146, 5.395, 19.993], [8.816, 5.068, 18.302], [7.944, 10.217, 18.851], [8.88, 0.049, 21.98], [0.906, 0.048, 21.79], [6.155, 0.049, 21.779], [9.524, 9.057, 18.393], [9.992, 5.303, 22.265], [9.198, 0.006, 11.308], [8.107, 3.037, 13.809], [9.117, 8.4, 11.594], [4.999, 1.217, 14.719], [5.012, 6.319, 15.549], [6.372, 5.252, 12.404], [1.593, 7.155, 14.722], [4.672, 3.58, 18.024], [4.246, 9.092, 12.079], [1.938, 5.071, 14.281], [10.196, 9.243, 13.672], [5.549, 9.574, 15.146], [0.191, 4.769, 11.365], [7.425, 5.269, 19.793], [1.262, 9.397, 15.856], [6.863, 2.323, 15.28], [0.021, 4.197, 13.577], [2.918, 5.604, 16.449], [1.387, 8.945, 14.094], [10.125, 3.529, 18.117], [7.528, 3.539, 17.972]]}, "structure_after_r2SCAN": {"cell_angstrom": [10.5, 10.5, 29.0], "elements": "O O O O Si O Si O O O O O Si O O Si Si Si O Si Si O O O Si O Si O O Si O O O Si O O O O O Si Si O O Si O O O O O Si Si O O O O O O Si Si O Si O O O Si Si O O Si O O Si O O Hf Hf O O O O O O O O O Hf Hf O Hf O Hf Hf Hf Hf O O Hf O Hf O O O O O O O O Hf Hf O Hf Hf Hf O O O Hf O O O O O O Hf O Hf O O O O O O Hf Hf O O O Hf O O O O Hf Hf O O Tb O Tb O O O Ti Tb O Tb Tb O O Tb O O Ti O O", "tags": "101100001101111010111001000011101101111100010001011101000000111001010010112112121122211212111222212212111212222211222221211211111212212111122212111111111111111111111", "positions_angstrom": [[3.085, 10.143, 13.802], [8.443, 6.073, 7.749], [5.124, 5.859, 10.135], [5.198, 0.057, 11.768], [9.724, 2.888, 8.23], [2.887, 0.908, 7.935], [4.263, 3.494, 6.902], [10.034, 6.24, 5.739], [0.719, 8.721, 10.143], [9.618, 2.59, 11.74], [4.219, 4.968, 6.236], [9.658, 6.467, 10.156], [3.664, 1.756, 9.119], [4.265, 8.291, 10.339], [2.826, 1.462, 15.897], [7.697, 0.242, 5.76], [9.625, 2.71, 13.449], [8.454, 5.959, 6.116], [7.195, 1.646, 10.94], [3.101, 2.818, 11.863], [5.179, 4.383, 13.021], [3.634, 6.554, 8.097], [2.22, 6.694, 5.933], [2.117, 4.08, 11.75], [1.938, 1.7, 6.848], [7.77, 4.581, 5.525], [6.352, 8.117, 6.019], [4.83, 7.526, 5.875], [7.572, 4.951, 9.958], [6.071, 0.566, 10.514], [3.943, 5.432, 13.289], [3.028, 2.708, 6.146], [8.92, 8.805, 8.94], [8.85, 5.546, 9.169], [8.655, 2.882, 7.043], [9.271, 1.855, 9.35], [4.67, 3.218, 11.994], [2.344, 8.557, 12.114], [2.756, 2.229, 13.358], [8.814, 1.444, 10.858], [7.491, 9.409, 8.403], [9.236, 10.458, 5.316], [0.541, 7.594, 7.834], [1.531, 7.596, 11.105], [6.641, 9.567, 5.287], [3.904, 3.24, 8.495], [10.012, 4.357, 8.865], [6.796, 9.816, 9.777], [6.643, 8.289, 7.602], [3.928, 6.844, 9.679], [6.572, 5.899, 10.903], [2.418, 6.532, 10.283], [7.672, 0.173, 7.394], [0.544, 6.781, 12.088], [0.144, 10.117, 7.601], [0.609, 8.67, 5.432], [5.844, 3.1, 6.731], [0.024, 8.908, 8.682], [0.727, 7.261, 6.233], [7.322, 1.73, 5.208], [8.057, 7.13, 16.285], [2.884, 1.861, 10.55], [6.748, 7.526, 15.479], [1.306, 0.767, 5.676], [0.179, 10.134, 5.971], [3.393, 1.134, 14.416], [0.671, 2.4, 7.649], [8.602, 5.622, 16.138], [3.73, 6.478, 6.5], [7.495, 7.1, 5.474], [5.105, 1.126, 9.351], [7.357, 3.101, 6.114], [7.903, 7.147, 18.0], [2.078, 4.696, 19.174], [7.355, 6.706, 23.018], [0.844, 3.051, 19.354], [2.791, 7.029, 18.416], [8.503, 1.457, 23.446], [5.03, 8.177, 13.376], [8.829, 3.208, 21.633], [7.284, 1.59, 19.472], [10.304, 8.23, 19.821], [3.252, 4.953, 23.444], [0.855, 3.204, 21.441], [0.816, 8.456, 23.399], [9.417, -0.089, 15.223], [8.866, 1.41, 18.171], [8.504, 8.455, 23.447], [6.145, 3.232, 19.25], [6.103, 3.209, 21.434], [2.148, 7.57, 16.462], [3.723, 1.482, 17.685], [1.042, 6.561, 19.386], [7.355, 3.207, 23.02], [3.258, 8.46, 23.443], [6.062, 8.458, 23.388], [4.694, 8.459, 21.913], [9.072, 8.376, 16.07], [9.946, 8.457, 21.924], [3.258, 1.457, 23.442], [7.541, -0.156, 14.652], [3.574, 3.207, 21.626], [5.377, 6.092, 17.493], [5.59, 4.094, 14.561], [8.584, 1.459, 16.223], [3.579, 6.707, 21.633], [3.96, 8.124, 15.99], [4.694, 1.459, 21.913], [7.358, -0.295, 23.02], [0.814, 1.458, 23.401], [9.946, 1.458, 21.925], [2.108, 3.205, 23.023], [6.101, -0.166, 19.274], [10.043, 1.58, 19.828], [8.827, 6.71, 21.628], [6.058, 4.958, 23.39], [2.108, 6.707, 23.024], [6.105, 6.705, 21.432], [0.857, 6.71, 21.44], [4.859, 5.03, 19.773], [3.578, -0.291, 21.626], [7.218, 7.322, 11.189], [5.211, 0.081, 17.419], [2.112, -0.294, 23.025], [0.339, 7.084, 17.572], [6.213, 6.624, 19.241], [10.278, 1.397, 14.099], [2.148, 1.776, 18.73], [4.8, 1.466, 19.681], [0.81, 4.961, 23.392], [10.16, -0.054, 17.38], [8.5, 4.959, 23.443], [4.692, 4.956, 21.915], [3.657, 5.139, 18.03], [6.062, 1.46, 23.387], [5.399, 8.443, 19.667], [10.101, 5.067, 19.652], [8.755, 4.758, 17.959], [7.901, 9.884, 18.527], [8.831, -0.293, 21.634], [0.856, -0.294, 21.444], [6.106, -0.294, 21.434], [9.517, 8.749, 18.095], [9.942, 4.96, 21.919], [9.204, -0.033, 11.227], [8.107, 2.97, 13.8], [9.085, 8.35, 11.548], [5.006, 1.164, 14.594], [4.97, 6.321, 15.171], [6.422, 5.122, 12.312], [1.69, 7.102, 14.506], [4.604, 3.27, 17.712], [4.228, 9.031, 12.103], [1.953, 4.99, 14.072], [10.218, 9.142, 13.52], [5.578, 9.548, 15.196], [0.131, 4.686, 11.296], [7.392, 4.93, 19.465], [1.321, 9.283, 15.707], [6.82, 2.325, 15.287], [0.005, 4.103, 13.501], [2.904, 5.457, 16.136], [1.431, 8.885, 13.948], [10.05, 3.22, 17.799], [7.394, 3.281, 17.569]]}, "notes_on_the_results": {"known_limit": "Where our DFT code holds a lanthanide's 4f shell in the core, it uses pslibrary's PAW files with an added f projector. That projector was set by agreement with VASP, so a repeat in VASP isn't wholly independent. "}, "run_times": ["melt and quench of 2 cells with the learned potential PET-MAD, 64 runs (165 atoms): 2,053 to 5,616 s each on 4 vCPUs (AMD EPYC, Intel Xeon).", "r²SCAN relaxation in our DFT code, 128 runs (165 atoms): 130 to 933 s each on 16 vCPUs (AMD EPYC, Intel Xeon).", "HSE06 single point in our DFT code, 4 runs (165 atoms): 661 to 766 s each on 16 vCPUs (AMD EPYC)."]}